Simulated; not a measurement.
{"formula": "Rb2Ag2US4", "space_group": "C2/m", "property": "relaxed structure and formation energy", "method": {"name": "r²SCAN+rVV10", "program": "dft", "known_error": "On compounds of Pa to Cm in our tests, with or without rVV10, it missed over 50 measured formation enthalpies by 0.07 to 0.08 eV per atom and 147 volumes by 2.2% on average. Its competing phases and elements may have used any of our builds. Put on one zero, their energies agreed within 0.13 meV per atom in nine of ten, but about one magnetic run in fifty ended in another state."}, "notes": ["A learned potential took the relaxation's first steps, and DFT finished it. No distortion of lower symmetry was looked for, except any that an order of spins or orbitals brings, so the crystal may be unstable against one.", "The values with spin–orbit coupling rest on a further run, with no atom moved and the spins started along c. All the others leave it out. With Pa to Cm we haven't tested the coupling's effect on the formation energy against measurement, and it can differ much between functionals and between programs.", "The hull is built from a list of measured and predicted phases of these elements, in the same method. Most of those were relaxed by a learned potential and then loosely by DFT, which in a few left the potential's cell as it was.", "In our tests the cohesive energies of 22 transition metals missed by 0.4 eV per atom on average, and a compound carries its elements' errors in proportion.", "In our tests the cohesive energies of Th to Cm missed by up to 1 eV per atom.", "A label such as S1 counts that element's sites, in the structure's order.", "The formation energy is relative to bcc Rb, fcc Ag, α-U and orthorhombic S₈.", "Our list of phases has no other structure of this formula, so none was compared.", "A partly filled 5f shell has several states in r²SCAN, and a calculation can end in one that is up to 0.1 eV per atom above the lowest, with another gap and another ranking of the magnetic orders.", "The moments on uranium are the spins alone, without the orbital moment, which opposes the spin and is usually as large or larger. The real moments on uranium, and their order, may be quite different, or they may vanish.", "Uranium has no stable isotope, so this crystal is radioactive.", "Its two gaps alone don't show whether spin–orbit coupling has inverted the bands.", "With spin–orbit coupling a gap in r²SCAN+rVV10 is usually too narrow, unless the bands are inverted, so it needn't be nearer the real one than the gap without.", "r²SCAN+rVV10 can choose the wrong magnetic order, or give one to a crystal that really has none."], "caution": "Some of these results are doubtful; see the notes after them.", "structure": {"cell": {"a": 14.958, "b": 4.129, "c": 7.816, "beta": 109.95}, "sites": [["Rb", "4i", 0.1348, 0, 0.5668], ["Ag", "4i", 0.3194, 0, 0.0191], ["U", "2a", 0, 0, 0], ["S", "4i", 0.1906, 0, 0.1868], ["S", "4i", 0.4893, 0, 0.23]], "relaxed_in": "r²SCAN+rVV10", "before_relaxation": {"source": "a calculated one from the Alexandria database", "space_group": "C2/m", "cell": {"a": 15.142, "b": 4.149, "c": 7.941, "beta": 109.78}, "sites": [["Rb", "4i", 0.1358, 0, 0.5673], ["Ag", "4i", 0.3207, 0, 0.0186], ["U", "2a", 0, 0, 0], ["S", "4i", 0.1888, 0, 0.1841], ["S", "4i", 0.49, 0, 0.2251]]}}, "values": {"formation_energy_eV_per_atom": -1.231, "energy_above_hull_meV_per_atom": 0, "cohesive_energy_eV_per_atom": 4.16, "band_gap_eV": 0.63, "gap_is_direct": false, "least_direct_gap_eV": 0.72, "density_g_per_cm3": 5.51, "volume_Å3_per_atom": 25.21, "magnetic_order": "ferromagnetic", "kind_of_order_is_decided_in_this_method": false, "net_moment_μB_per_formula_unit": 2.0, "formation_energy_with_spin_orbit_eV_per_atom": -1.227, "band_gap_with_spin_orbit_eV": 0.4, "dimensions_of_bonding": 3, "is_polar": false, "nearest_neighbours_Å": {"Ag–S": 2.51, "U–S": 2.72, "Rb–S": 3.35}, "neighbours": {"Rb": "7 S at 3.35 to 3.50 Å", "Ag": "4 S (1 at 2.51, 2 at 2.59 and 1 at 2.67 Å), 2 Ag at 2.87 Å and 2 U at 3.44 Å [AgS₄ tetrahedron, angles 104 to 115°]", "U": "6 S (2 at 2.72 and 4 at 2.78 Å) and 4 Ag at 3.44 Å [US₆ octahedron, angles 84 to 96°]", "S1": "3 Ag (2 at 2.59 and 1 at 2.67 Å), 1 U at 2.72 Å and 3 Rb (1 at 3.35 and 2 at 3.37 Å)", "S2": "1 Ag at 2.51 Å, 2 U at 2.78 Å and 4 Rb (2 at 3.47 and 2 at 3.50 Å)"}, "shortest_distances_of_other_pairs_Å": {"Rb–Ag": 3.67, "Rb–Rb": 3.81}, "lowest_mixture_of_other_formulas": [{"formula": "RbAgUS3", "space_group": "Cmcm", "share_of_atoms": 0.5, "formation_energy_eV_per_atom": -1.4, "structure_is_from": "the Materials Project"}, {"formula": "Rb2Ag4S3", "space_group": "C2/m", "share_of_atoms": 0.25, "formation_energy_eV_per_atom": -0.6, "structure_is_from": "the Materials Project"}, {"formula": "Rb3US4", "space_group": "P2/c", "share_of_atoms": 0.222, "formation_energy_eV_per_atom": -1.603, "structure_is_from": "Alexandria"}, {"formula": "Ag", "share_of_atoms": 0.028}], "energy_above_that_mixture_meV_per_atom": -25}, "notes_on_the_results": {"notes": ["Through its 4 S, Ag shares edges with 2 Ag and 2 U, and corners with 2 Ag (Ag–S–Ag 106°) and 1 U. Through its 6 S, U shares edges with 4 Ag and 2 U, and corners with 2 Ag. That count leaves out Rb.", "The magnetic order is undecided, since the states that were compared may fill their orbitals differently.", "The band gap is indirect, from Γ to the zone-boundary point k = (1, 0, 0). Both edges of the gap belong to the majority spin. The least direct gap within one spin lies at the zone-boundary point k = (1, 0, 0). r²SCAN puts the filled 5f levels of uranium too high and the empty ones too low, so the real gap may be much wider than r²SCAN's. Here k is in the reciprocal axes of the conventional cell."]}, "run_times": {"relaxation_and_ground_state": ["The learned potential PET-OMat, first guess at the structure, which DFT may not use (9 atoms): 7 s on 4 vCPUs (AMD EPYC).", "r²SCAN+rVV10 single point, 4 runs (9 atoms): from 12 s (60 k-points, light settings) to 41 s (48 k-points, spin-polarised) on 4 vCPUs (Intel Xeon), summing to 1.7 min.", "r²SCAN+rVV10 single point, 4 runs (18 atoms, spin-polarised): from 20 s (36 k-points, light settings) to 1.8 min (96 k-points) on 16 vCPUs (Intel Xeon), summing to 3.5 min.", "r²SCAN+rVV10 relaxation, 2 runs (spin-polarised): 2.2 min (18 atoms, 48 k-points, 4 steps) and 4.5 min (9 atoms, 200 k-points, 8 steps) on 16 vCPUs (Intel Xeon).", "r²SCAN+rVV10 relaxation (18 atoms, 48 k-points, spin-polarised, 6 steps): 22 min on 32 vCPUs (Intel Xeon).", "r²SCAN+rVV10 single point, 6 runs (spin-polarised): from 31 s (18 atoms, 36 k-points, light settings) to 24 min (18 atoms, 96 k-points) on 16 vCPUs, summing to 32 min.", "r²SCAN+rVV10 single point, 3 runs (9 atoms, spin-polarised, light settings): from 32 s (72 k-points) to 1.7 min (64 k-points) on 4 vCPUs (Intel Xeon), summing to 3.4 min.", "r²SCAN+rVV10 single point with band energies, 3 runs (9 atoms, 200 k-points, spin-polarised): from 59 s (bands at 11 k-points) to 91 s (bands at 178 k-points) on 16 vCPUs (Intel Xeon), summing to 3.8 min.", "r²SCAN+rVV10 single point with band energies (9 atoms, 60 k-points, bands at 12 k-points, spin-polarised): 2.0 min on 4 vCPUs (Intel Xeon).", "r²SCAN+rVV10+SOC single point with band energies, 2 runs (9 atoms, 60 k-points): 21 s (bands at 12 k-points) and 35 s (with a search for the band edges over many further k-points) on 16 vCPUs.", "Together these used 25 vCPU-hours."]}}